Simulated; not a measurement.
{"formula": "Ba2Au3Zn6", "space_group": "P-62m", "property": "Mössbauer parameters", "of": {"nucleus": "197Au"}, "method": {"name": "r²SCAN", "program": "dft", "known_error": "Those of linear gold(I) were 11 to 38% too small, and those of square-planar gold(III) up to 1.9 mm/s off, most of all where the measured one is near zero."}, "notes": ["Spin–orbit coupling is left out, which can move the gradients at and beside Au. In our tests it moved some heavy elements' by next to nothing, and Bi's in Bi₂Se₃ by over half.", "Where the asymmetry is near 1, the signs and Vzz's axis say little.", "The line was fitted to shifts from −1.47 to +2.45 mm/s, so one outside that range may be further off."], "values": {"sites": {"Au": {"isomer_shift_mm_per_s": null, "quadrupole_splitting_mm_per_s": 2.47, "Vzz_1e21_V_per_m2": 21.0, "asymmetry": 0.84, "Vzz_axis": "at right angles to c"}}}, "structure": {"cell": {"a": 8.05, "c": 4.342}, "sites": [["Ba", "2c", "1/3", "2/3", 0], ["Au", "3g", 0.3727, 0, 0.5], ["Zn", "3f", 0.1815, 0, 0], ["Zn", "3g", 0.7199, 0, 0.5]], "relaxed_in": "r²SCAN", "starting_structure": "a calculated one from the Alexandria database"}, "ground_state": {"method": "r²SCAN", "program": "dft", "energy_above_hull_meV_per_atom": 85, "magnetic_order": "none"}, "notes_on_the_results": {"notes": ["The parameters are for atoms at rest. Velocities are for the γ ray of 77.3 keV. The splitting has the sign of eQVzz, for the ground level's tabulated quadrupole moment Q of +547 mb (Stone, IAEA, INDC(NDS)-0833, 2021).", "At Au the isomer shift comes out as +5.51 mm/s.", "By Löwdin's projections in the DFT code, Au's d orbitals hold 9.75 electrons, and dxy + dx²−y² − (dxz + dyz)/2 − dz² is 0.00, with z along the axis of Vzz. These counts move charge from anions to cations, so they compare only between sites with like neighbours, and to about 0.03 electron. A positive imbalance makes Vzz more positive, but uneven p orbitals, which aren't counted, often outweigh it.", "The isomer shift is against a source in Pt, from the density at the nucleus by a straight line that is fitted to the measured shifts of 12 sites. It misses those by nearly a fifth of their range, so the shift isn't given as a value."]}, "run_times": {"this_property": ["r²SCAN single point with electric field gradients (11 atoms, 960 k-points): 41 s on 4 vCPUs (Intel Xeon).", "r²SCAN single point with electric field gradients on a coarser k-mesh as a check (11 atoms, 432 k-points): 40 s on 4 vCPUs (Intel Xeon).", "r²SCAN single point (11 atoms, 432 k-points): 58 s on 4 vCPUs (AMD EPYC).", "Together these used 9.3 vCPU-minutes."]}}